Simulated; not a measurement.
{"formula": "RaSc2(SeO3)4", "space_group": "P-1", "property": "relaxed structure and formation energy", "method": {"name": "r²SCAN", "program": "dft", "known_error": "On oxides and halides in our tests, it missed measured formation enthalpies by 0.07 eV per atom and volumes by 1% on average."}, "notes": ["A learned potential took the relaxation's first steps, and DFT finished it. No distortion of lower symmetry was looked for, except any that an order of spins or orbitals brings, so the crystal may be unstable against one.", "The values with spin–orbit coupling rest on a further run, with no atom moved. All the others leave it out.", "The hull is built from a list of measured and predicted phases of these elements, in the same method. Most of those were relaxed by a learned potential and then loosely by DFT, which in a few left the potential's cell as it was.", "In our tests the cohesive energies of 22 transition metals missed by 0.4 eV per atom on average, and a compound carries its elements' errors in proportion.", "A label such as Sc1 counts that element's sites, in the structure's order.", "The formation energy is relative to bcc Ra, hcp Sc (ferromagnetic in r²SCAN, unlike the real metal; the moments lower that metal by about 40 meV per Sc atom), trigonal Se and O₂ molecules.", "Our list of phases has no other structure of this formula, so none was compared.", "Nearly all the compounds of Ra from which the hull is built are copies of like elements' compounds, so a missing competing phase is likelier than usual.", "Radium has no stable isotope, so this crystal is radioactive.", "The gap in r²SCAN is typically 20 to 30% too narrow, by our tests."], "values": {"formation_energy_eV_per_atom": -1.984, "energy_above_hull_meV_per_atom": 0, "cohesive_energy_eV_per_atom": 4.81, "band_gap_eV": 4.51, "gap_is_direct": false, "least_direct_gap_eV": 4.57, "density_g_per_cm3": 4.43, "volume_Å3_per_atom": 16.26, "magnetic_order": "none", "formation_energy_with_spin_orbit_eV_per_atom": -1.981, "band_gap_with_spin_orbit_eV": 4.49, "least_direct_gap_with_spin_orbit_eV": 4.55, "dimensions_of_bonding": 3, "is_polar": false, "nearest_neighbours_Å": {"Se–O": 1.68, "Sc–O": 2.07, "Ra–O": 2.82}, "neighbours": {"Ra": "10 O at 2.82 to 3.43 Å [2 more O at 3.86 Å]", "Sc1 and Sc2": "6 O at 2.07 to 2.14 Å [ScO₆ octahedron, angles 84 to 96°]", "Se1 and Se2": "3 O at 1.68 to 1.72 Å [SeO₃ trigonal pyramid]", "O1 and O5": "1 Se at 1.68 to 1.69 Å and 1 Sc at 2.07 to 2.08 Å (Se–O–Sc 134 to 147°)", "O2, O3 and O4": "1 Se at 1.69 to 1.72 Å, 1 Sc at 2.09 to 2.14 Å (Se–O–Sc 124 to 131°) and 1 Ra at 2.82 to 3.01 Å", "O6": "1 Se at 1.72 Å, 1 Sc at 2.13 Å (Se–O–Sc 127°) and 2 Ra at 3.17 and 3.43 Å"}, "lowest_mixture_of_other_formulas": [{"formula": "Sc2(SeO3)3", "space_group": "P6_3/m", "share_of_atoms": 0.737, "formation_energy_eV_per_atom": -1.937, "structure_is_from": "the Materials Project"}, {"formula": "RaSeO3", "space_group": "P2_1/m", "share_of_atoms": 0.263, "formation_energy_eV_per_atom": -2.013, "structure_is_by_analogy": true}], "energy_above_that_mixture_meV_per_atom": -26}, "structure": {"cell": {"a": 5.404, "b": 7.11, "c": 8.085, "alpha": 85.84, "beta": 89.78, "gamma": 85.63}, "sites": [["Ra", "1a", 0, 0, 0], ["Sc", "1b", 0, 0, 0.5], ["Sc", "1e", 0.5, 0.5, 0], ["Se", "2i", -0.0031, 0.4499, 0.2637], ["Se", "2i", 0.4789, 0.2032, 0.6832], ["O", "2i", 0.0216, 0.7143, 0.5771], ["O", "2i", 0.168, 0.6381, 0.8912], ["O", "2i", 0.2483, 0.932, 0.3073], ["O", "2i", 0.273, 0.0365, 0.675], ["O", "2i", 0.2935, 0.4059, 0.2016], ["O", "2i", 0.4463, 0.2438, 0.8891]], "relaxed_in": "r²SCAN", "before_relaxation": {"source": "a guess, made by putting other elements into another crystal's structure, with its cell estimated from like compounds, by learned potentials and a fit to DFT's volumes", "space_group": "P-1", "cell": {"a": 5.417, "b": 7.096, "c": 8.008, "alpha": 85.47, "beta": 89.82, "gamma": 85.05}, "sites": [["Ra", "1a", 0, 0, 0], ["Sc", "1b", 0, 0, 0.5], ["Sc", "1e", 0.5, 0.5, 0], ["Se", "2i", 0.002, 0.45, 0.2597], ["Se", "2i", 0.4769, 0.2037, 0.6792], ["O", "2i", 0.0273, 0.7134, 0.5785], ["O", "2i", 0.1627, 0.6383, 0.8971], ["O", "2i", 0.2504, 0.9345, 0.3072], ["O", "2i", 0.2702, 0.0378, 0.677], ["O", "2i", 0.2984, 0.3923, 0.2013], ["O", "2i", 0.4468, 0.2456, 0.8869]]}}, "notes_on_the_results": {"notes": ["Through its 10 O, Ra shares edges with 2 Ra, 4 Sc and 4 Se, and corners with 2 Sc and 2 Se. Through its 6 O, Sc1 shares edges with 2 Ra, and corners with 6 Se. Through its 6 O, Sc2 shares edges with 2 Ra, and corners with 2 Ra and 6 Se. Through its 3 O, Se1 shares corners with 1 Ra and 3 Sc. Through its 3 O, Se2 shares edges with 2 Ra, and corners with 3 Sc.", "The relaxed crystal is itself among the listed phases, one built by analogy with a form of BaSc₂Se₄O₁₂.", "No moments survive from a start with parallel spins.", "The band gap is indirect, from the zone-boundary point k = (0.5, 0.5, 0) to the zone-boundary point k = (0, 0.5, 0.5). The least direct gap lies at the zone-boundary point k = (0.5, 0.5, 0). Here k is in the reciprocal axes of the conventional cell."]}, "run_times": {"relaxation_and_ground_state": ["The learned potential PET-MAD, first guess at the structure, which DFT may not use (19 atoms): 20 s on 4 vCPUs (AMD EPYC).", "r²SCAN single point, 2 runs (19 atoms): 30 s (36 k-points, spin-polarised) and 34 s (120 k-points) on 16 vCPUs (Intel Xeon).", "r²SCAN single point (19 atoms, 24 k-points): 34 s on 4 vCPUs (Intel Xeon).", "r²SCAN relaxation (19 atoms, 36 k-points, 9 steps): 39 s on 16 vCPUs (AMD EPYC).", "r²SCAN single point with band energies, 3 runs (19 atoms, 36 k-points): from 11 s (bands at 23 k-points) to 45 s (bands at 141 k-points) on 16 vCPUs (Intel Xeon), summing to 81 s.", "r²SCAN+SOC single point with band energies (19 atoms, 24 k-points, bands at 13 k-points): 83 s on 16 vCPUs (Intel Xeon).", "Together these used 75 vCPU-minutes."]}}